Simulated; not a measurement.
{"series": "on several surfaces: Hf(NEtMe)₄ binds at X–H and loses NEtMe as HNEtMe", "what_changes": "the surface", "about": "These values are gathered from the members' own records, and the series may have further members that aren't given here. A pair of members is compared in the methods that have both. The methods disagree on it if two put it in opposite orders, each by more than any stated margin, and it's otherwise too close to tell if one is within that margin. Signs are counted likewise. A percentage is null where the mean size is within the margin. Agreement between methods doesn't show that they're right.", "quantities": [{"quantity": "the barrier from the lowest earlier minimum on the surface to the saddle, in eV", "methods_and_checks": [{"for": ["AlN(10-10), with one NH₂ on each top Al and one H on each top N", "Si(100)-(2×1), with one NH₂ and one H on each dimer, and every NH₂ on the same side of the row", "TiN(111), with a full layer of NH in the places of the next N", "amorphous SiO₂ with 4.1 OH per nm²", "chlorinated α-Al₂O₃(0001), with 5.1 terminal Cl and 5.1 bridging OH per nm²", "hydroxylated bixbyite In₂O₃(111), with 3.4 bridging OH per nm²", "hydroxylated hexagonal La₂O₃(0001), with 10.0 OH per nm²", "hydroxylated monoclinic HfO₂(-111), with 2.3 terminal OH and 2.3 bridging OH per nm²", "hydroxylated monoclinic HfO₂(001), with 7.6 bridging OH per nm²", "hydroxylated monoclinic ZrO₂(-111), with 2.3 terminal OH, 2.3 bridging OH and 2.3 H₂O per nm²", "hydroxylated monoclinic ZrO₂(-111), with 4.5 bridging OH per nm²", "hydroxylated wurtzite ZnO(0001), with 5.6 bridging OH per nm²", "hydroxylated wurtzite ZnO(10-10), with 3.0 terminal OH, 3.0 bridging OH and 3.0 H₂O per nm²", "hydroxylated α-Al₂O₃(0001), with 15.3 bridging OH per nm²", "hydroxylated α-Al₂O₃(0001), with 5.1 terminal OH and 5.1 bridging OH per nm²", "hydroxylated β-Ga₂O₃(010), with 5.8 terminal OH and 5.8 bridging OH per nm²", "α-cristobalite SiO₂(101) with 4.9 NH₂ per nm²", "α-cristobalite SiO₂(101) with 4.9 single silanols per nm²", "β-Si₃N₄(0001) with 6.0 NH₂ and 6.0 NH per nm²"], "about": "Plane-wave PAW DFT on slabs in the DFT code, with no zero-point terms. A learned potential proposed the structures, r²SCAN+rVV10 converged them, and any other method is a single point on those. This sort of step missed our check against measurements. Against 4 measured apparent activation energies, of silanes with silica's OH and of water with Al–CH₃, with zero-point terms added, r²SCAN+rVV10 was off by 0.27 eV on average (31% of their mean size), and too low in 2. On the same structures the error was 0.26 eV (30%) in HSE06-D3(BJ), 0.28 eV (33%) in rev-vdW-DF2, 0.48 eV (56%) in RPBE. Of 5 differences over 0.3 eV between those cases, r²SCAN+rVV10 had the right sign in 3, and was off by 0.45 eV (55%) on average. One reference was measured in supercritical CO₂, and one is our slope through two measured rates. No barrier of a metal precursor, or on a nitride, was checked. As a rough test of energies, one molecule's ligand exchanges in r²SCAN+rVV10 released this share of a whole cycle's measured heat, which includes the film's condensation: 72% for Al₂O₃. RPBE has no dispersion term, so can put a state that dispersion binds, as it does a large adsorbed molecule, far too high. The methods' agreement is therefore also counted without it."}, {"for": ["Ge(100)-(2×1), with one H on each dimer atom", "Si(100)-(2×1), with one H on each dimer atom", "Si₀.₅Ge₀.₅(100)-(2×1), with one H on each dimer atom"], "about": "Plane-wave PAW DFT on slabs in the DFT code, with no zero-point terms. A learned potential proposed the structures, r²SCAN+rVV10 converged them, and any other method is a single point on those. This sort of step hasn't been checked against measurements. Where 17 of our saddles' energies from the gas were set against experiments, mostly for small molecules on silicon and metals, r²SCAN+rVV10 was off by 0.38 eV on average (70% of their mean size), and too low in 16. On the same structures the error was 0.30 eV (55%) in rev-vdW-DF2, 0.28 eV (51%) in RPBE. RPBE has no dispersion term, so can put a state that dispersion binds, as it does a large adsorbed molecule, far too high. The methods' agreement is therefore also counted without it."}, {"for": ["Ge(100)-(2×1), with one OH and one H on each dimer, and every OH on the same side of the row", "Si(100)-(2×1), with one OH and one H on each dimer, and every OH on the same side of the row"], "about": "Plane-wave PAW DFT on slabs in the DFT code, with no zero-point terms. A learned potential proposed the structures, r²SCAN+rVV10 converged them, and any other method is a single point on those. This sort of step missed our check against measurements. Against 4 measured apparent activation energies, of silanes with silica's OH and of water with Al–CH₃, with zero-point terms added, r²SCAN+rVV10 was off by 0.27 eV on average (31% of their mean size), and too low in 2. On the same structures the error was 0.26 eV (30%) in HSE06-D3(BJ), 0.28 eV (33%) in rev-vdW-DF2, 0.48 eV (56%) in RPBE. Of 5 differences over 0.3 eV between those cases, r²SCAN+rVV10 had the right sign in 3, and was off by 0.45 eV (55%) on average. One reference was measured in supercritical CO₂, and one is our slope through two measured rates. No barrier of a metal precursor, or on a nitride, was checked. As a rough test of energies, one molecule's ligand exchanges in r²SCAN+rVV10 released this share of a whole cycle's measured heat, which includes the film's condensation: 72% for Al₂O₃. RPBE has no dispersion term, so can put a state that dispersion binds, as it does a large adsorbed molecule, far too high. The methods' agreement is therefore also counted without it. A value “on a cluster” is a hybrid's on the slab, corrected to the named method on a cluster that is cut from it, and so isn't independent of that hybrid's."}, {"for": ["Si(111), with one H on each top Si atom"], "about": "Plane-wave PAW DFT on slabs in the DFT code, with no zero-point terms. A learned potential proposed the structures, r²SCAN+rVV10 converged them, and any other method is a single point on those. This sort of step hasn't been checked against measurements. Where 17 of our saddles' energies from the gas were set against experiments, mostly for small molecules on silicon and metals, r²SCAN+rVV10 was off by 0.38 eV on average (70% of their mean size), and too low in 16. On the same structures the error was 0.30 eV (55%) in rev-vdW-DF2, 0.28 eV (51%) in RPBE. RPBE has no dispersion term, so can put a state that dispersion binds, as it does a large adsorbed molecule, far too high. The methods' agreement is therefore also counted without it. A value “on a cluster” is a hybrid's on the slab, corrected to the named method on a cluster that is cut from it, and so isn't independent of that hybrid's."}], "members": [{"member": "AlN(10-10), with one NH₂ on each top Al and one H on each top N", "note": "Its own record lists a doubt.", "r²SCAN+rVV10": 0.77, "HSE06-D3(BJ)": 0.8, "rev-vdW-DF2": 0.8, "RPBE": 1.14, "ωB97M-V": 0.85}, {"member": "Ge(100)-(2×1), with one H on each dimer atom", "note": "Its own record lists a doubt.", "r²SCAN+rVV10": 0.3, "HSE06-D3(BJ)": 0.37, "rev-vdW-DF2": 0.26, "RPBE": 0.29, "ωB97M-V": 0.58}, {"member": "Ge(100)-(2×1), with one OH and one H on each dimer, and every OH on the same side of the row", "note": "A path with no barrier was found."}, {"member": "Si(100)-(2×1), with one H on each dimer atom", "note": "Only a part of the step has a saddle."}, {"member": "Si(100)-(2×1), with one NH₂ and one H on each dimer, and every NH₂ on the same side of the row", "note": "Its value was withheld."}, {"member": "Si(100)-(2×1), with one OH and one H on each dimer, and every OH on the same side of the row", "note": "A path with no barrier was found."}, {"member": "Si(111), with one H on each top Si atom", "note": "Only a part of the step has a saddle."}, {"member": "Si₀.₅Ge₀.₅(100)-(2×1), with one H on each dimer atom", "note": "Its own record lists a doubt.", "r²SCAN+rVV10": 0.59, "HSE06-D3(BJ)": 0.6, "rev-vdW-DF2": 0.56, "RPBE": 0.72, "ωB97M-V": 0.85}, {"member": "TiN(111), with a full layer of NH in the places of the next N", "note": "Its own record lists a doubt.", "r²SCAN+rVV10": 1.01, "rev-vdW-DF2": 1.06, "RPBE": 2.12}, {"member": "amorphous SiO₂ with 4.1 OH per nm²", "note": "Its own record lists a doubt. Its largest rise ends at a product far above its lowest. It lies at whichever site of one amorphous patch its own search chose, so a difference from another member can be that of their sites.", "r²SCAN+rVV10": 0.04, "HSE06-D3(BJ)": 0.06, "rev-vdW-DF2": 0.03, "RPBE": 0.08, "ωB97M-V": 0.11}, {"member": "chlorinated α-Al₂O₃(0001), with 5.1 terminal Cl and 5.1 bridging OH per nm²", "note": "Its own record lists a doubt. Its largest rise ends at a product far above its lowest. Its barrier is out of a deeper well, in which a bond has already changed.", "r²SCAN+rVV10": 2.01, "HSE06-D3(BJ)": 2.04, "rev-vdW-DF2": 1.91, "RPBE": 3.03, "ωB97M-V": 1.9}, {"member": "hydroxylated bixbyite In₂O₃(111), with 3.4 bridging OH per nm²", "note": "Its own record lists a doubt. Its largest rise ends at a product far above its lowest.", "r²SCAN+rVV10": 0.11, "HSE06-D3(BJ)": 0.16, "rev-vdW-DF2": 0.07, "RPBE": 0.1}, {"member": "hydroxylated hexagonal La₂O₃(0001), with 10.0 OH per nm²", "note": "Its own record lists a doubt.", "HSE06-D3(BJ)": 0.27, "rev-vdW-DF2": 0.25, "RPBE": 0.42, "ωB97M-V": 0.39}, {"member": "hydroxylated monoclinic HfO₂(-111), with 2.3 terminal OH and 2.3 bridging OH per nm²", "note": "Its own record lists a doubt.", "r²SCAN+rVV10": 0.18, "HSE06-D3(BJ)": 0.19, "rev-vdW-DF2": 0.17, "RPBE": 0.21}, {"member": "hydroxylated monoclinic HfO₂(001), with 7.6 bridging OH per nm²", "note": "A path with no barrier was found."}, {"member": "hydroxylated monoclinic ZrO₂(-111), with 2.3 terminal OH, 2.3 bridging OH and 2.3 H₂O per nm²", "note": "Only a later part of the step has a saddle."}, {"member": "hydroxylated monoclinic ZrO₂(-111), with 4.5 bridging OH per nm²", "HSE06-D3(BJ)": 0.09, "rev-vdW-DF2": 0.25, "RPBE": 0.95, "ωB97M-V": 0.12}, {"member": "hydroxylated wurtzite ZnO(0001), with 5.6 bridging OH per nm²", "note": "Other bonds changed too, so its value isn't this step's."}, {"member": "hydroxylated wurtzite ZnO(10-10), with 3.0 terminal OH, 3.0 bridging OH and 3.0 H₂O per nm²", "note": "Its own record lists a doubt. DFT also found a path with no barrier, whose end or products lie higher.", "r²SCAN+rVV10": 0.02, "HSE06-D3(BJ)": 0.03, "rev-vdW-DF2": 0.02, "RPBE": 0.0}, {"member": "hydroxylated α-Al₂O₃(0001), with 15.3 bridging OH per nm²", "note": "Its own record lists a doubt.", "r²SCAN+rVV10": 0.48, "HSE06-D3(BJ)": 0.48, "rev-vdW-DF2": 0.42, "RPBE": 0.46, "ωB97M-V": 0.51}, {"member": "hydroxylated α-Al₂O₃(0001), with 5.1 terminal OH and 5.1 bridging OH per nm²", "note": "A path with no barrier was found."}, {"member": "hydroxylated β-Ga₂O₃(010), with 5.8 terminal OH and 5.8 bridging OH per nm²", "note": "Its own record lists a doubt. Its largest rise ends at a product far above its lowest.", "r²SCAN+rVV10": 0.12, "HSE06-D3(BJ)": 0.12, "rev-vdW-DF2": 0.11, "RPBE": 0.27}, {"member": "α-cristobalite SiO₂(101) with 4.9 NH₂ per nm²", "note": "Its value was withheld."}, {"member": "α-cristobalite SiO₂(101) with 4.9 single silanols per nm²", "note": "Its own record lists a doubt.", "r²SCAN+rVV10": 0.01, "HSE06-D3(BJ)": 0.03, "rev-vdW-DF2": 0.02, "RPBE": 0.13, "ωB97M-V": 0.04}, {"member": "β-Si₃N₄(0001) with 6.0 NH₂ and 6.0 NH per nm²", "note": "Its own record lists a doubt.", "r²SCAN+rVV10": 0.87, "HSE06-D3(BJ)": 0.87, "rev-vdW-DF2": 0.97, "RPBE": 1.76, "ωB97M-V": 0.92}]}, {"quantity": "the largest rise on the whole way from the reactants to the products, any desorption included, in eV", "methods_and_checks": [{"for": ["AlN(10-10), with one NH₂ on each top Al and one H on each top N", "Si(100)-(2×1), with one NH₂ and one H on each dimer, and every NH₂ on the same side of the row", "TiN(111), with a full layer of NH in the places of the next N", "amorphous SiO₂ with 4.1 OH per nm²", "chlorinated α-Al₂O₃(0001), with 5.1 terminal Cl and 5.1 bridging OH per nm²", "hydroxylated bixbyite In₂O₃(111), with 3.4 bridging OH per nm²", "hydroxylated hexagonal La₂O₃(0001), with 10.0 OH per nm²", "hydroxylated monoclinic HfO₂(-111), with 2.3 terminal OH and 2.3 bridging OH per nm²", "hydroxylated monoclinic HfO₂(001), with 7.6 bridging OH per nm²", "hydroxylated monoclinic ZrO₂(-111), with 2.3 terminal OH, 2.3 bridging OH and 2.3 H₂O per nm²", "hydroxylated monoclinic ZrO₂(-111), with 4.5 bridging OH per nm²", "hydroxylated wurtzite ZnO(0001), with 5.6 bridging OH per nm²", "hydroxylated wurtzite ZnO(10-10), with 3.0 terminal OH, 3.0 bridging OH and 3.0 H₂O per nm²", "hydroxylated α-Al₂O₃(0001), with 15.3 bridging OH per nm²", "hydroxylated α-Al₂O₃(0001), with 5.1 terminal OH and 5.1 bridging OH per nm²", "hydroxylated β-Ga₂O₃(010), with 5.8 terminal OH and 5.8 bridging OH per nm²", "α-cristobalite SiO₂(101) with 4.9 NH₂ per nm²", "α-cristobalite SiO₂(101) with 4.9 single silanols per nm²", "β-Si₃N₄(0001) with 6.0 NH₂ and 6.0 NH per nm²"], "about": "Plane-wave PAW DFT on slabs in the DFT code, with no zero-point terms. A learned potential proposed the structures, r²SCAN+rVV10 converged them, and any other method is a single point on those. This sort of step missed our check against measurements. Against 4 measured apparent activation energies, of silanes with silica's OH and of water with Al–CH₃, with zero-point terms added, r²SCAN+rVV10 was off by 0.27 eV on average (31% of their mean size), and too low in 2. On the same structures the error was 0.26 eV (30%) in HSE06-D3(BJ), 0.28 eV (33%) in rev-vdW-DF2, 0.48 eV (56%) in RPBE. Of 5 differences over 0.3 eV between those cases, r²SCAN+rVV10 had the right sign in 3, and was off by 0.45 eV (55%) on average. One reference was measured in supercritical CO₂, and one is our slope through two measured rates. No barrier of a metal precursor, or on a nitride, was checked. As a rough test of energies, one molecule's ligand exchanges in r²SCAN+rVV10 released this share of a whole cycle's measured heat, which includes the film's condensation: 72% for Al₂O₃. RPBE has no dispersion term, so can put a state that dispersion binds, as it does a large adsorbed molecule, far too high. The methods' agreement is therefore also counted without it."}, {"for": ["Ge(100)-(2×1), with one H on each dimer atom", "Si(100)-(2×1), with one H on each dimer atom", "Si₀.₅Ge₀.₅(100)-(2×1), with one H on each dimer atom"], "about": "Plane-wave PAW DFT on slabs in the DFT code, with no zero-point terms. A learned potential proposed the structures, r²SCAN+rVV10 converged them, and any other method is a single point on those. This sort of step hasn't been checked against measurements. Where 17 of our saddles' energies from the gas were set against experiments, mostly for small molecules on silicon and metals, r²SCAN+rVV10 was off by 0.38 eV on average (70% of their mean size), and too low in 16. On the same structures the error was 0.30 eV (55%) in rev-vdW-DF2, 0.28 eV (51%) in RPBE. RPBE has no dispersion term, so can put a state that dispersion binds, as it does a large adsorbed molecule, far too high. The methods' agreement is therefore also counted without it."}, {"for": ["Ge(100)-(2×1), with one OH and one H on each dimer, and every OH on the same side of the row", "Si(100)-(2×1), with one OH and one H on each dimer, and every OH on the same side of the row"], "about": "Plane-wave PAW DFT on slabs in the DFT code, with no zero-point terms. A learned potential proposed the structures, r²SCAN+rVV10 converged them, and any other method is a single point on those. This sort of step missed our check against measurements. Against 4 measured apparent activation energies, of silanes with silica's OH and of water with Al–CH₃, with zero-point terms added, r²SCAN+rVV10 was off by 0.27 eV on average (31% of their mean size), and too low in 2. On the same structures the error was 0.26 eV (30%) in HSE06-D3(BJ), 0.28 eV (33%) in rev-vdW-DF2, 0.48 eV (56%) in RPBE. Of 5 differences over 0.3 eV between those cases, r²SCAN+rVV10 had the right sign in 3, and was off by 0.45 eV (55%) on average. One reference was measured in supercritical CO₂, and one is our slope through two measured rates. No barrier of a metal precursor, or on a nitride, was checked. As a rough test of energies, one molecule's ligand exchanges in r²SCAN+rVV10 released this share of a whole cycle's measured heat, which includes the film's condensation: 72% for Al₂O₃. RPBE has no dispersion term, so can put a state that dispersion binds, as it does a large adsorbed molecule, far too high. The methods' agreement is therefore also counted without it. A value “on a cluster” is a hybrid's on the slab, corrected to the named method on a cluster that is cut from it, and so isn't independent of that hybrid's."}, {"for": ["Si(111), with one H on each top Si atom"], "about": "Plane-wave PAW DFT on slabs in the DFT code, with no zero-point terms. A learned potential proposed the structures, r²SCAN+rVV10 converged them, and any other method is a single point on those. This sort of step hasn't been checked against measurements. Where 17 of our saddles' energies from the gas were set against experiments, mostly for small molecules on silicon and metals, r²SCAN+rVV10 was off by 0.38 eV on average (70% of their mean size), and too low in 16. On the same structures the error was 0.30 eV (55%) in rev-vdW-DF2, 0.28 eV (51%) in RPBE. RPBE has no dispersion term, so can put a state that dispersion binds, as it does a large adsorbed molecule, far too high. The methods' agreement is therefore also counted without it. A value “on a cluster” is a hybrid's on the slab, corrected to the named method on a cluster that is cut from it, and so isn't independent of that hybrid's."}], "members": [{"member": "AlN(10-10), with one NH₂ on each top Al and one H on each top N", "note": "Its own record lists a doubt.", "r²SCAN+rVV10": 0.77, "HSE06-D3(BJ)": 0.8, "rev-vdW-DF2": 0.8, "RPBE": 2.55, "ωB97M-V": 0.85}, {"member": "Ge(100)-(2×1), with one H on each dimer atom", "note": "Its own record lists a doubt.", "r²SCAN+rVV10": 0.41, "HSE06-D3(BJ)": 0.37, "rev-vdW-DF2": 0.35, "RPBE": 1.18, "ωB97M-V": 0.58}, {"member": "Ge(100)-(2×1), with one OH and one H on each dimer, and every OH on the same side of the row", "note": "A path with no barrier was found. The rise from the adsorbed complex is unknown."}, {"member": "Si(100)-(2×1), with one H on each dimer atom", "note": "Its own record lists a doubt.", "r²SCAN+rVV10": 0.83, "HSE06-D3(BJ)": 0.66, "rev-vdW-DF2": 0.76, "RPBE": 1.62, "ωB97M-V": 0.93}, {"member": "Si(100)-(2×1), with one NH₂ and one H on each dimer, and every NH₂ on the same side of the row", "note": "Its own record lists a doubt.", "r²SCAN+rVV10": 0.44, "RPBE": 1.57, "ωB97M-V": 0.54}, {"member": "Si(100)-(2×1), with one OH and one H on each dimer, and every OH on the same side of the row", "note": "A path with no barrier was found. The rise from the adsorbed complex is unknown."}, {"member": "Si(111), with one H on each top Si atom", "note": "Its own record lists a doubt.", "r²SCAN+rVV10": 0.76, "HSE06-D3(BJ)": 0.62, "rev-vdW-DF2": 0.74, "RPBE": 1.71, "ωB97M-V on a cluster": 0.84}, {"member": "Si₀.₅Ge₀.₅(100)-(2×1), with one H on each dimer atom", "note": "Its own record lists a doubt.", "r²SCAN+rVV10": 0.7, "HSE06-D3(BJ)": 0.6, "rev-vdW-DF2": 0.67, "RPBE": 1.68, "ωB97M-V": 0.85}, {"member": "TiN(111), with a full layer of NH in the places of the next N", "note": "Its own record lists a doubt.", "r²SCAN+rVV10": 1.01, "rev-vdW-DF2": 1.06, "RPBE": 2.98}, {"member": "amorphous SiO₂ with 4.1 OH per nm²", "note": "Its own record lists a doubt. Its largest rise ends at a product far above its lowest. It lies at whichever site of one amorphous patch its own search chose, so a difference from another member can be that of their sites.", "r²SCAN+rVV10": 0.37, "rev-vdW-DF2": 0.26, "RPBE": 0.94, "ωB97M-V": 0.42}, {"member": "chlorinated α-Al₂O₃(0001), with 5.1 terminal Cl and 5.1 bridging OH per nm²", "note": "Its own record lists a doubt. Its largest rise ends at a product far above its lowest. Its barrier is out of a deeper well, in which a bond has already changed.", "r²SCAN+rVV10": 2.6, "HSE06-D3(BJ)": 2.55, "rev-vdW-DF2": 2.36, "RPBE": 3.43, "ωB97M-V": 2.62}, {"member": "hydroxylated bixbyite In₂O₃(111), with 3.4 bridging OH per nm²", "note": "Its own record lists a doubt. Its largest rise ends at a product far above its lowest.", "r²SCAN+rVV10": 1.17, "HSE06-D3(BJ)": 1.15, "rev-vdW-DF2": 1.03, "RPBE": 1.15}, {"member": "hydroxylated hexagonal La₂O₃(0001), with 10.0 OH per nm²", "note": "Its own record lists a doubt.", "HSE06-D3(BJ)": 0.44, "rev-vdW-DF2": 0.34, "RPBE": 1.65, "ωB97M-V": 0.41}, {"member": "hydroxylated monoclinic HfO₂(-111), with 2.3 terminal OH and 2.3 bridging OH per nm²", "note": "Its own record lists a doubt.", "r²SCAN+rVV10": 0.18, "HSE06-D3(BJ)": 0.19, "rev-vdW-DF2": 0.17, "RPBE": 1.73}, {"member": "hydroxylated monoclinic HfO₂(001), with 7.6 bridging OH per nm²", "note": "A path with no barrier was found. The rise from the adsorbed complex is unknown."}, {"member": "hydroxylated monoclinic ZrO₂(-111), with 2.3 terminal OH, 2.3 bridging OH and 2.3 H₂O per nm²", "note": "Only a later part of the step has a saddle."}, {"member": "hydroxylated monoclinic ZrO₂(-111), with 4.5 bridging OH per nm²", "r²SCAN+rVV10": 1.42, "HSE06-D3(BJ)": 1.45, "rev-vdW-DF2": 1.23, "RPBE": 2.0, "ωB97M-V": 1.57}, {"member": "hydroxylated wurtzite ZnO(0001), with 5.6 bridging OH per nm²", "note": "Its own record lists a doubt.", "r²SCAN+rVV10": 0.63, "HSE06-D3(BJ)": 0.54, "rev-vdW-DF2": 0.49, "RPBE": 0.55}, {"member": "hydroxylated wurtzite ZnO(10-10), with 3.0 terminal OH, 3.0 bridging OH and 3.0 H₂O per nm²", "note": "Its own record lists a doubt. DFT also found a path with no barrier, whose end or products lie higher.", "r²SCAN+rVV10": 0.02, "HSE06-D3(BJ)": 0.03, "rev-vdW-DF2": 0.02, "RPBE": 1.32}, {"member": "hydroxylated α-Al₂O₃(0001), with 15.3 bridging OH per nm²", "note": "Its own record lists a doubt.", "r²SCAN+rVV10": 0.48, "HSE06-D3(BJ)": 0.48, "rev-vdW-DF2": 0.42, "RPBE": 2.1, "ωB97M-V": 0.51}, {"member": "hydroxylated α-Al₂O₃(0001), with 5.1 terminal OH and 5.1 bridging OH per nm²", "note": "A path with no barrier was found. The rise from the adsorbed complex is unknown."}, {"member": "hydroxylated β-Ga₂O₃(010), with 5.8 terminal OH and 5.8 bridging OH per nm²", "note": "Its own record lists a doubt. Its largest rise ends at a product far above its lowest.", "r²SCAN+rVV10": 0.92, "HSE06-D3(BJ)": 0.71, "rev-vdW-DF2": 0.74, "RPBE": 1.42}, {"member": "α-cristobalite SiO₂(101) with 4.9 NH₂ per nm²", "note": "Its value was withheld."}, {"member": "α-cristobalite SiO₂(101) with 4.9 single silanols per nm²", "note": "Other bonds changed too, so its value isn't this step's."}, {"member": "β-Si₃N₄(0001) with 6.0 NH₂ and 6.0 NH per nm²", "note": "Its own record lists a doubt.", "r²SCAN+rVV10": 0.87, "HSE06-D3(BJ)": 0.87, "rev-vdW-DF2": 0.97, "RPBE": 2.4, "ωB97M-V": 0.92}]}, {"quantity": "the saddle's energy from the gas, in eV", "methods_and_checks": [{"for": ["AlN(10-10), with one NH₂ on each top Al and one H on each top N", "Si(100)-(2×1), with one NH₂ and one H on each dimer, and every NH₂ on the same side of the row", "TiN(111), with a full layer of NH in the places of the next N", "amorphous SiO₂ with 4.1 OH per nm²", "chlorinated α-Al₂O₃(0001), with 5.1 terminal Cl and 5.1 bridging OH per nm²", "hydroxylated bixbyite In₂O₃(111), with 3.4 bridging OH per nm²", "hydroxylated hexagonal La₂O₃(0001), with 10.0 OH per nm²", "hydroxylated monoclinic HfO₂(-111), with 2.3 terminal OH and 2.3 bridging OH per nm²", "hydroxylated monoclinic HfO₂(001), with 7.6 bridging OH per nm²", "hydroxylated monoclinic ZrO₂(-111), with 2.3 terminal OH, 2.3 bridging OH and 2.3 H₂O per nm²", "hydroxylated monoclinic ZrO₂(-111), with 4.5 bridging OH per nm²", "hydroxylated wurtzite ZnO(0001), with 5.6 bridging OH per nm²", "hydroxylated wurtzite ZnO(10-10), with 3.0 terminal OH, 3.0 bridging OH and 3.0 H₂O per nm²", "hydroxylated α-Al₂O₃(0001), with 15.3 bridging OH per nm²", "hydroxylated α-Al₂O₃(0001), with 5.1 terminal OH and 5.1 bridging OH per nm²", "hydroxylated β-Ga₂O₃(010), with 5.8 terminal OH and 5.8 bridging OH per nm²", "α-cristobalite SiO₂(101) with 4.9 NH₂ per nm²", "α-cristobalite SiO₂(101) with 4.9 single silanols per nm²", "β-Si₃N₄(0001) with 6.0 NH₂ and 6.0 NH per nm²"], "about": "Plane-wave PAW DFT on slabs in the DFT code, with no zero-point terms. A learned potential proposed the structures, r²SCAN+rVV10 converged them, and any other method is a single point on those. This sort of step missed our check against measurements. Against 4 measured apparent activation energies, of silanes with silica's OH and of water with Al–CH₃, with zero-point terms added, r²SCAN+rVV10 was off by 0.27 eV on average (31% of their mean size), and too low in 2. On the same structures the error was 0.26 eV (30%) in HSE06-D3(BJ), 0.28 eV (33%) in rev-vdW-DF2, 0.48 eV (56%) in RPBE. Of 5 differences over 0.3 eV between those cases, r²SCAN+rVV10 had the right sign in 3, and was off by 0.45 eV (55%) on average. One reference was measured in supercritical CO₂, and one is our slope through two measured rates. No barrier of a metal precursor, or on a nitride, was checked. As a rough test of energies, one molecule's ligand exchanges in r²SCAN+rVV10 released this share of a whole cycle's measured heat, which includes the film's condensation: 72% for Al₂O₃. RPBE has no dispersion term, so can put a state that dispersion binds, as it does a large adsorbed molecule, far too high. The methods' agreement is therefore also counted without it."}, {"for": ["Ge(100)-(2×1), with one H on each dimer atom", "Si(100)-(2×1), with one H on each dimer atom", "Si₀.₅Ge₀.₅(100)-(2×1), with one H on each dimer atom"], "about": "Plane-wave PAW DFT on slabs in the DFT code, with no zero-point terms. A learned potential proposed the structures, r²SCAN+rVV10 converged them, and any other method is a single point on those. This sort of step hasn't been checked against measurements. Where 17 of our saddles' energies from the gas were set against experiments, mostly for small molecules on silicon and metals, r²SCAN+rVV10 was off by 0.38 eV on average (70% of their mean size), and too low in 16. On the same structures the error was 0.30 eV (55%) in rev-vdW-DF2, 0.28 eV (51%) in RPBE. RPBE has no dispersion term, so can put a state that dispersion binds, as it does a large adsorbed molecule, far too high. The methods' agreement is therefore also counted without it."}, {"for": ["Ge(100)-(2×1), with one OH and one H on each dimer, and every OH on the same side of the row", "Si(100)-(2×1), with one OH and one H on each dimer, and every OH on the same side of the row"], "about": "Plane-wave PAW DFT on slabs in the DFT code, with no zero-point terms. A learned potential proposed the structures, r²SCAN+rVV10 converged them, and any other method is a single point on those. This sort of step missed our check against measurements. Against 4 measured apparent activation energies, of silanes with silica's OH and of water with Al–CH₃, with zero-point terms added, r²SCAN+rVV10 was off by 0.27 eV on average (31% of their mean size), and too low in 2. On the same structures the error was 0.26 eV (30%) in HSE06-D3(BJ), 0.28 eV (33%) in rev-vdW-DF2, 0.48 eV (56%) in RPBE. Of 5 differences over 0.3 eV between those cases, r²SCAN+rVV10 had the right sign in 3, and was off by 0.45 eV (55%) on average. One reference was measured in supercritical CO₂, and one is our slope through two measured rates. No barrier of a metal precursor, or on a nitride, was checked. As a rough test of energies, one molecule's ligand exchanges in r²SCAN+rVV10 released this share of a whole cycle's measured heat, which includes the film's condensation: 72% for Al₂O₃. RPBE has no dispersion term, so can put a state that dispersion binds, as it does a large adsorbed molecule, far too high. The methods' agreement is therefore also counted without it. A value “on a cluster” is a hybrid's on the slab, corrected to the named method on a cluster that is cut from it, and so isn't independent of that hybrid's."}, {"for": ["Si(111), with one H on each top Si atom"], "about": "Plane-wave PAW DFT on slabs in the DFT code, with no zero-point terms. A learned potential proposed the structures, r²SCAN+rVV10 converged them, and any other method is a single point on those. This sort of step hasn't been checked against measurements. Where 17 of our saddles' energies from the gas were set against experiments, mostly for small molecules on silicon and metals, r²SCAN+rVV10 was off by 0.38 eV on average (70% of their mean size), and too low in 16. On the same structures the error was 0.30 eV (55%) in rev-vdW-DF2, 0.28 eV (51%) in RPBE. RPBE has no dispersion term, so can put a state that dispersion binds, as it does a large adsorbed molecule, far too high. The methods' agreement is therefore also counted without it. A value “on a cluster” is a hybrid's on the slab, corrected to the named method on a cluster that is cut from it, and so isn't independent of that hybrid's."}], "members": [{"member": "AlN(10-10), with one NH₂ on each top Al and one H on each top N", "note": "Its own record lists a doubt.", "r²SCAN+rVV10": -0.47, "HSE06-D3(BJ)": -0.52, "rev-vdW-DF2": -0.17, "RPBE": 2.55, "ωB97M-V": -0.52}, {"member": "Ge(100)-(2×1), with one H on each dimer atom", "note": "Its own record lists a doubt.", "r²SCAN+rVV10": -0.53, "HSE06-D3(BJ)": -0.66, "rev-vdW-DF2": -0.5, "RPBE": 0.96, "ωB97M-V": -0.42}, {"member": "Ge(100)-(2×1), with one OH and one H on each dimer, and every OH on the same side of the row", "note": "A path with no barrier was found."}, {"member": "Si(100)-(2×1), with one H on each dimer atom", "note": "Only a part of the step has a saddle."}, {"member": "Si(100)-(2×1), with one NH₂ and one H on each dimer, and every NH₂ on the same side of the row", "note": "Its value was withheld."}, {"member": "Si(100)-(2×1), with one OH and one H on each dimer, and every OH on the same side of the row", "note": "A path with no barrier was found."}, {"member": "Si(111), with one H on each top Si atom", "note": "Only a part of the step has a saddle."}, {"member": "Si₀.₅Ge₀.₅(100)-(2×1), with one H on each dimer atom", "note": "Its own record lists a doubt.", "r²SCAN+rVV10": -0.27, "HSE06-D3(BJ)": -0.44, "rev-vdW-DF2": -0.25, "RPBE": 1.31, "ωB97M-V": -0.16}, {"member": "TiN(111), with a full layer of NH in the places of the next N", "note": "Its own record lists a doubt.", "r²SCAN+rVV10": -0.21, "rev-vdW-DF2": 0.02, "RPBE": 2.89}, {"member": "amorphous SiO₂ with 4.1 OH per nm²", "note": "Its own record lists a doubt. Its largest rise ends at a product far above its lowest. It lies at whichever site of one amorphous patch its own search chose, so a difference from another member can be that of their sites.", "r²SCAN+rVV10": -1.67, "HSE06-D3(BJ)": -1.65, "rev-vdW-DF2": -1.49, "RPBE": 0.94, "ωB97M-V": -1.67}, {"member": "chlorinated α-Al₂O₃(0001), with 5.1 terminal Cl and 5.1 bridging OH per nm²", "note": "Its own record lists a doubt. Its largest rise ends at a product far above its lowest. Its barrier is out of a deeper well, in which a bond has already changed.", "r²SCAN+rVV10": 0.57, "HSE06-D3(BJ)": 0.54, "rev-vdW-DF2": 0.77, "RPBE": 3.43, "ωB97M-V": 0.44}, {"member": "hydroxylated bixbyite In₂O₃(111), with 3.4 bridging OH per nm²", "note": "Its own record lists a doubt. Its largest rise ends at a product far above its lowest.", "r²SCAN+rVV10": -1.9, "HSE06-D3(BJ)": -1.97, "rev-vdW-DF2": -1.46, "RPBE": 1.15}, {"member": "hydroxylated hexagonal La₂O₃(0001), with 10.0 OH per nm²", "note": "Its own record lists a doubt.", "r²SCAN+rVV10": -1.69, "HSE06-D3(BJ)": -1.93, "rev-vdW-DF2": -1.26, "RPBE": 1.65, "ωB97M-V": -1.68}, {"member": "hydroxylated monoclinic HfO₂(-111), with 2.3 terminal OH and 2.3 bridging OH per nm²", "note": "Its own record lists a doubt.", "r²SCAN+rVV10": -2.46, "HSE06-D3(BJ)": -2.57, "rev-vdW-DF2": -1.75, "RPBE": 1.73, "ωB97M-V": -2.63}, {"member": "hydroxylated monoclinic HfO₂(001), with 7.6 bridging OH per nm²", "note": "A path with no barrier was found."}, {"member": "hydroxylated monoclinic ZrO₂(-111), with 2.3 terminal OH, 2.3 bridging OH and 2.3 H₂O per nm²", "note": "Only a later part of the step has a saddle."}, {"member": "hydroxylated monoclinic ZrO₂(-111), with 4.5 bridging OH per nm²", "r²SCAN+rVV10": -2.05, "HSE06-D3(BJ)": -2.37, "rev-vdW-DF2": -1.47, "RPBE": 2.0, "ωB97M-V": -2.29}, {"member": "hydroxylated wurtzite ZnO(0001), with 5.6 bridging OH per nm²", "note": "Its own record lists a doubt.", "r²SCAN+rVV10": -2.75, "HSE06-D3(BJ)": -2.79, "rev-vdW-DF2": -2.23, "RPBE": 0.55}, {"member": "hydroxylated wurtzite ZnO(10-10), with 3.0 terminal OH, 3.0 bridging OH and 3.0 H₂O per nm²", "note": "Its own record lists a doubt. DFT also found a path with no barrier, whose end or products lie higher.", "r²SCAN+rVV10": -1.52, "HSE06-D3(BJ)": -1.38, "rev-vdW-DF2": -1.08, "RPBE": 1.32}, {"member": "hydroxylated α-Al₂O₃(0001), with 15.3 bridging OH per nm²", "note": "Its own record lists a doubt.", "r²SCAN+rVV10": -0.82, "HSE06-D3(BJ)": -0.96, "rev-vdW-DF2": -0.63, "RPBE": 2.1, "ωB97M-V": -0.84}, {"member": "hydroxylated α-Al₂O₃(0001), with 5.1 terminal OH and 5.1 bridging OH per nm²", "note": "A path with no barrier was found."}, {"member": "hydroxylated β-Ga₂O₃(010), with 5.8 terminal OH and 5.8 bridging OH per nm²", "note": "Its own record lists a doubt. Its largest rise ends at a product far above its lowest.", "r²SCAN+rVV10": -1.64, "HSE06-D3(BJ)": -1.53, "rev-vdW-DF2": -1.3, "RPBE": 1.42}, {"member": "α-cristobalite SiO₂(101) with 4.9 NH₂ per nm²", "note": "Its value was withheld."}, {"member": "α-cristobalite SiO₂(101) with 4.9 single silanols per nm²", "note": "Its own record lists a doubt.", "r²SCAN+rVV10": -1.24, "HSE06-D3(BJ)": -1.27, "rev-vdW-DF2": -1.11, "RPBE": 0.64, "ωB97M-V": -1.12}, {"member": "β-Si₃N₄(0001) with 6.0 NH₂ and 6.0 NH per nm²", "note": "Its own record lists a doubt.", "r²SCAN+rVV10": -0.11, "HSE06-D3(BJ)": -0.17, "rev-vdW-DF2": 0.14, "RPBE": 2.4, "ωB97M-V": -0.12}], "agreement": {"margin": 0.03, "all methods but RPBE": {"on_each_member's_sign": {"agree": 14, "disagree": 1, "too_close_to_tell": 1}, "on_each_pair's_order": {"agree": 111, "disagree": 4, "too_close_to_tell": 5}}, "all methods": {"on_each_member's_sign": {"agree": 1, "disagree": 15}, "on_each_pair's_order": {"agree": 79, "disagree": 38, "too_close_to_tell": 3}}, "rev-vdW-DF2 against r²SCAN+rVV10": {"on_each_member's_sign": {"agree": 14, "disagree": 1, "too_close_to_tell": 1}, "on_each_pair's_order": {"agree": 112, "disagree": 2, "too_close_to_tell": 6}, "mean_difference": 0.312, "mean_absolute_difference_as_percent_of_the_mean_size": 25.1, "mean_absolute_difference_in_changes_between_members_as_percent_of_their_mean_size": 20.7}, "HSE06-D3(BJ) against r²SCAN+rVV10": {"on_each_member's_sign": {"agree": 15, "disagree": 0}, "on_each_pair's_order": {"agree": 103, "disagree": 0, "too_close_to_tell": 2}, "mean_difference": -0.0747, "mean_absolute_difference_as_percent_of_the_mean_size": 8.4, "mean_absolute_difference_in_changes_between_members_as_percent_of_their_mean_size": 12.5}, "ωB97M-V against r²SCAN+rVV10": {"on_each_member's_sign": {"agree": 11, "disagree": 0}, "on_each_pair's_order": {"agree": 53, "disagree": 1, "too_close_to_tell": 1}, "mean_difference": -0.0245, "mean_absolute_difference_as_percent_of_the_mean_size": 8.2, "mean_absolute_difference_in_changes_between_members_as_percent_of_their_mean_size": 12.5}, "RPBE against r²SCAN+rVV10": {"on_each_member's_sign": {"agree": 1, "disagree": 15}, "on_each_pair's_order": {"agree": 80, "disagree": 36, "too_close_to_tell": 4}, "mean_difference": 2.86, "mean_absolute_difference_as_percent_of_the_mean_size": 230.2, "mean_absolute_difference_in_changes_between_members_as_percent_of_their_mean_size": 76.4}}}, {"quantity": "the adsorption energy, in eV"}, {"quantity": "the reaction energy, in eV", "methods_and_checks": [{"for": ["AlN(10-10), with one NH₂ on each top Al and one H on each top N", "Si(100)-(2×1), with one NH₂ and one H on each dimer, and every NH₂ on the same side of the row", "TiN(111), with a full layer of NH in the places of the next N", "amorphous SiO₂ with 4.1 OH per nm²", "chlorinated α-Al₂O₃(0001), with 5.1 terminal Cl and 5.1 bridging OH per nm²", "hydroxylated bixbyite In₂O₃(111), with 3.4 bridging OH per nm²", "hydroxylated hexagonal La₂O₃(0001), with 10.0 OH per nm²", "hydroxylated monoclinic HfO₂(-111), with 2.3 terminal OH and 2.3 bridging OH per nm²", "hydroxylated monoclinic HfO₂(001), with 7.6 bridging OH per nm²", "hydroxylated monoclinic ZrO₂(-111), with 2.3 terminal OH, 2.3 bridging OH and 2.3 H₂O per nm²", "hydroxylated monoclinic ZrO₂(-111), with 4.5 bridging OH per nm²", "hydroxylated wurtzite ZnO(0001), with 5.6 bridging OH per nm²", "hydroxylated wurtzite ZnO(10-10), with 3.0 terminal OH, 3.0 bridging OH and 3.0 H₂O per nm²", "hydroxylated α-Al₂O₃(0001), with 15.3 bridging OH per nm²", "hydroxylated α-Al₂O₃(0001), with 5.1 terminal OH and 5.1 bridging OH per nm²", "hydroxylated β-Ga₂O₃(010), with 5.8 terminal OH and 5.8 bridging OH per nm²", "α-cristobalite SiO₂(101) with 4.9 NH₂ per nm²", "α-cristobalite SiO₂(101) with 4.9 single silanols per nm²", "β-Si₃N₄(0001) with 6.0 NH₂ and 6.0 NH per nm²"], "about": "Plane-wave PAW DFT on slabs in the DFT code, with no zero-point terms. A learned potential proposed the structures, r²SCAN+rVV10 converged them, and any other method is a single point on those. This sort of step missed our check against measurements. Against 4 measured apparent activation energies, of silanes with silica's OH and of water with Al–CH₃, with zero-point terms added, r²SCAN+rVV10 was off by 0.27 eV on average (31% of their mean size), and too low in 2. On the same structures the error was 0.26 eV (30%) in HSE06-D3(BJ), 0.28 eV (33%) in rev-vdW-DF2, 0.48 eV (56%) in RPBE. Of 5 differences over 0.3 eV between those cases, r²SCAN+rVV10 had the right sign in 3, and was off by 0.45 eV (55%) on average. One reference was measured in supercritical CO₂, and one is our slope through two measured rates. No barrier of a metal precursor, or on a nitride, was checked. As a rough test of energies, one molecule's ligand exchanges in r²SCAN+rVV10 released this share of a whole cycle's measured heat, which includes the film's condensation: 72% for Al₂O₃. RPBE has no dispersion term, so can put a state that dispersion binds, as it does a large adsorbed molecule, far too high. The methods' agreement is therefore also counted without it."}, {"for": ["Ge(100)-(2×1), with one H on each dimer atom", "Si(100)-(2×1), with one H on each dimer atom", "Si₀.₅Ge₀.₅(100)-(2×1), with one H on each dimer atom"], "about": "Plane-wave PAW DFT on slabs in the DFT code, with no zero-point terms. A learned potential proposed the structures, r²SCAN+rVV10 converged them, and any other method is a single point on those. This sort of step hasn't been checked against measurements. Where 17 of our saddles' energies from the gas were set against experiments, mostly for small molecules on silicon and metals, r²SCAN+rVV10 was off by 0.38 eV on average (70% of their mean size), and too low in 16. On the same structures the error was 0.30 eV (55%) in rev-vdW-DF2, 0.28 eV (51%) in RPBE. RPBE has no dispersion term, so can put a state that dispersion binds, as it does a large adsorbed molecule, far too high. The methods' agreement is therefore also counted without it."}, {"for": ["Ge(100)-(2×1), with one OH and one H on each dimer, and every OH on the same side of the row", "Si(100)-(2×1), with one OH and one H on each dimer, and every OH on the same side of the row"], "about": "Plane-wave PAW DFT on slabs in the DFT code, with no zero-point terms. A learned potential proposed the structures, r²SCAN+rVV10 converged them, and any other method is a single point on those. This sort of step missed our check against measurements. Against 4 measured apparent activation energies, of silanes with silica's OH and of water with Al–CH₃, with zero-point terms added, r²SCAN+rVV10 was off by 0.27 eV on average (31% of their mean size), and too low in 2. On the same structures the error was 0.26 eV (30%) in HSE06-D3(BJ), 0.28 eV (33%) in rev-vdW-DF2, 0.48 eV (56%) in RPBE. Of 5 differences over 0.3 eV between those cases, r²SCAN+rVV10 had the right sign in 3, and was off by 0.45 eV (55%) on average. One reference was measured in supercritical CO₂, and one is our slope through two measured rates. No barrier of a metal precursor, or on a nitride, was checked. As a rough test of energies, one molecule's ligand exchanges in r²SCAN+rVV10 released this share of a whole cycle's measured heat, which includes the film's condensation: 72% for Al₂O₃. RPBE has no dispersion term, so can put a state that dispersion binds, as it does a large adsorbed molecule, far too high. The methods' agreement is therefore also counted without it. A value “on a cluster” is a hybrid's on the slab, corrected to the named method on a cluster that is cut from it, and so isn't independent of that hybrid's."}, {"for": ["Si(111), with one H on each top Si atom"], "about": "Plane-wave PAW DFT on slabs in the DFT code, with no zero-point terms. A learned potential proposed the structures, r²SCAN+rVV10 converged them, and any other method is a single point on those. This sort of step hasn't been checked against measurements. Where 17 of our saddles' energies from the gas were set against experiments, mostly for small molecules on silicon and metals, r²SCAN+rVV10 was off by 0.38 eV on average (70% of their mean size), and too low in 16. On the same structures the error was 0.30 eV (55%) in rev-vdW-DF2, 0.28 eV (51%) in RPBE. RPBE has no dispersion term, so can put a state that dispersion binds, as it does a large adsorbed molecule, far too high. The methods' agreement is therefore also counted without it. A value “on a cluster” is a hybrid's on the slab, corrected to the named method on a cluster that is cut from it, and so isn't independent of that hybrid's."}], "members": [{"member": "AlN(10-10), with one NH₂ on each top Al and one H on each top N", "note": "Its own record lists a doubt. In RPBE another of its products lies lower.", "r²SCAN+rVV10": -0.99, "HSE06-D3(BJ)": -1.18, "rev-vdW-DF2": -0.77, "RPBE": 0.81, "ωB97M-V": -1.18}, {"member": "Ge(100)-(2×1), with one H on each dimer atom", "note": "Its own record lists a doubt.", "r²SCAN+rVV10": -0.56, "HSE06-D3(BJ)": -0.85, "rev-vdW-DF2": -0.51, "RPBE": 0.32, "ωB97M-V": -0.64}, {"member": "Ge(100)-(2×1), with one OH and one H on each dimer, and every OH on the same side of the row", "note": "Its own record lists a doubt. In RPBE another of its products lies lower.", "r²SCAN+rVV10": -1.68, "HSE06-D3(BJ)": -1.8, "rev-vdW-DF2": -1.54, "RPBE": -0.66}, {"member": "Si(100)-(2×1), with one H on each dimer atom", "note": "Its own record lists a doubt.", "r²SCAN+rVV10": -0.25, "HSE06-D3(BJ)": -0.61, "rev-vdW-DF2": -0.29, "RPBE": 0.54, "ωB97M-V": -0.36}, {"member": "Si(100)-(2×1), with one NH₂ and one H on each dimer, and every NH₂ on the same side of the row", "note": "Its own record lists a doubt. In RPBE another of its products lies lower.", "r²SCAN+rVV10": -0.87, "HSE06-D3(BJ)": -1.01, "rev-vdW-DF2": -0.8, "RPBE": 0.17, "ωB97M-V": -1.0}, {"member": "Si(100)-(2×1), with one OH and one H on each dimer, and every OH on the same side of the row", "note": "Its own record lists a doubt.", "r²SCAN+rVV10": -1.75, "HSE06-D3(BJ)": -1.88, "rev-vdW-DF2": -1.67, "RPBE": -0.81}, {"member": "Si(111), with one H on each top Si atom", "note": "Its own record lists a doubt.", "r²SCAN+rVV10": -0.24, "HSE06-D3(BJ)": -0.64, "rev-vdW-DF2": -0.32, "RPBE": 0.59}, {"member": "Si₀.₅Ge₀.₅(100)-(2×1), with one H on each dimer atom", "note": "Its own record lists a doubt.", "r²SCAN+rVV10": -0.27, "HSE06-D3(BJ)": -0.61, "rev-vdW-DF2": -0.29, "RPBE": 0.53, "ωB97M-V": -0.35}, {"member": "TiN(111), with a full layer of NH in the places of the next N", "note": "Its own record lists a doubt.", "r²SCAN+rVV10": -1.66, "rev-vdW-DF2": -1.41, "RPBE": 0.67}, {"member": "amorphous SiO₂ with 4.1 OH per nm²", "note": "Its own record lists a doubt. Its largest rise ends at a product far above its lowest. It lies at whichever site of one amorphous patch its own search chose, so a difference from another member can be that of their sites.", "r²SCAN+rVV10": -2.06, "HSE06-D3(BJ)": -2.18, "rev-vdW-DF2": -1.96, "RPBE": -1.17, "ωB97M-V": -2.05}, {"member": "chlorinated α-Al₂O₃(0001), with 5.1 terminal Cl and 5.1 bridging OH per nm²", "note": "Its own record lists a doubt. In RPBE another of its products lies lower. Its largest rise ends at a product far above its lowest. Its barrier is out of a deeper well, in which a bond has already changed.", "r²SCAN+rVV10": -1.17, "HSE06-D3(BJ)": -1.35, "rev-vdW-DF2": -0.84, "RPBE": 2.33, "ωB97M-V": -1.68}, {"member": "hydroxylated bixbyite In₂O₃(111), with 3.4 bridging OH per nm²", "note": "Its own record lists a doubt. Its largest rise ends at a product far above its lowest.", "r²SCAN+rVV10": -2.37, "HSE06-D3(BJ)": -2.54, "rev-vdW-DF2": -1.93, "RPBE": -0.32}, {"member": "hydroxylated hexagonal La₂O₃(0001), with 10.0 OH per nm²", "note": "Its own record lists a doubt.", "r²SCAN+rVV10": -2.53, "HSE06-D3(BJ)": -2.85, "rev-vdW-DF2": -2.24, "RPBE": -0.82, "ωB97M-V": -2.59}, {"member": "hydroxylated monoclinic HfO₂(-111), with 2.3 terminal OH and 2.3 bridging OH per nm²", "note": "Its own record lists a doubt.", "r²SCAN+rVV10": -3.36, "HSE06-D3(BJ)": -3.53, "rev-vdW-DF2": -2.78, "RPBE": -0.6, "ωB97M-V": -3.53}, {"member": "hydroxylated monoclinic HfO₂(001), with 7.6 bridging OH per nm²", "note": "Its own record lists a doubt. Its largest rise ends at a product far above its lowest.", "r²SCAN+rVV10": -2.85, "HSE06-D3(BJ)": -3.0, "rev-vdW-DF2": -2.35, "RPBE": -0.18, "ωB97M-V": -3.16}, {"member": "hydroxylated monoclinic ZrO₂(-111), with 2.3 terminal OH, 2.3 bridging OH and 2.3 H₂O per nm²", "note": "Its own record lists a doubt. In RPBE another of its products lies lower. Its largest rise ends at a product far above its lowest. Its barrier is out of a deeper well, in which a bond has already changed.", "r²SCAN+rVV10": -2.63, "HSE06-D3(BJ)": -2.81, "rev-vdW-DF2": -2.09, "RPBE": 0.08, "ωB97M-V": -2.89}, {"member": "hydroxylated monoclinic ZrO₂(-111), with 4.5 bridging OH per nm²", "r²SCAN+rVV10": -3.14, "HSE06-D3(BJ)": -3.52, "rev-vdW-DF2": -2.66, "RPBE": -0.62, "ωB97M-V": -3.34}, {"member": "hydroxylated wurtzite ZnO(0001), with 5.6 bridging OH per nm²", "note": "Its own record lists a doubt.", "r²SCAN+rVV10": -2.77, "HSE06-D3(BJ)": -2.89, "rev-vdW-DF2": -2.39, "RPBE": -0.75}, {"member": "hydroxylated wurtzite ZnO(10-10), with 3.0 terminal OH, 3.0 bridging OH and 3.0 H₂O per nm²", "note": "Its own record lists a doubt.", "r²SCAN+rVV10": -1.9, "HSE06-D3(BJ)": -1.95, "rev-vdW-DF2": -1.58, "RPBE": -0.4}, {"member": "hydroxylated α-Al₂O₃(0001), with 15.3 bridging OH per nm²", "note": "Its own record lists a doubt.", "r²SCAN+rVV10": -2.31, "HSE06-D3(BJ)": -2.52, "rev-vdW-DF2": -2.03, "RPBE": -0.2, "ωB97M-V": -2.54}, {"member": "hydroxylated α-Al₂O₃(0001), with 5.1 terminal OH and 5.1 bridging OH per nm²", "r²SCAN+rVV10": -1.53, "HSE06-D3(BJ)": -1.67, "rev-vdW-DF2": -1.34, "RPBE": -0.63, "ωB97M-V": -1.53}, {"member": "hydroxylated β-Ga₂O₃(010), with 5.8 terminal OH and 5.8 bridging OH per nm²", "note": "Its own record lists a doubt. In RPBE another of its products lies lower. Its largest rise ends at a product far above its lowest.", "r²SCAN+rVV10": -2.23, "HSE06-D3(BJ)": -2.24, "rev-vdW-DF2": -1.83, "RPBE": -0.13}, {"member": "α-cristobalite SiO₂(101) with 4.9 NH₂ per nm²", "note": "In RPBE another of its products lies lower.", "r²SCAN+rVV10": -0.91, "HSE06-D3(BJ)": -1.0, "rev-vdW-DF2": -0.74, "RPBE": 0.41, "ωB97M-V": -1.0}, {"member": "α-cristobalite SiO₂(101) with 4.9 single silanols per nm²", "note": "Its own record lists a doubt.", "r²SCAN+rVV10": -2.04, "HSE06-D3(BJ)": -2.07, "rev-vdW-DF2": -1.83, "RPBE": -0.69, "ωB97M-V": -2.09}, {"member": "β-Si₃N₄(0001) with 6.0 NH₂ and 6.0 NH per nm²", "note": "Its own record lists a doubt. In RPBE another of its products lies lower.", "r²SCAN+rVV10": -0.71, "HSE06-D3(BJ)": -0.83, "rev-vdW-DF2": -0.52, "RPBE": 0.72, "ωB97M-V": -0.87}], "agreement": {"margin": 0.03, "all methods but RPBE": {"on_each_member's_sign": {"agree": 25, "disagree": 0}, "on_each_pair's_order": {"agree": 282, "disagree": 8, "too_close_to_tell": 10}}, "all methods": {"on_each_member's_sign": {"agree": 14, "disagree": 11}, "on_each_pair's_order": {"agree": 201, "disagree": 88, "too_close_to_tell": 11}}, "rev-vdW-DF2 against r²SCAN+rVV10": {"on_each_member's_sign": {"agree": 25, "disagree": 0}, "on_each_pair's_order": {"agree": 284, "disagree": 6, "too_close_to_tell": 10}, "mean_difference": 0.243, "mean_absolute_difference_as_percent_of_the_mean_size": 14.8, "mean_absolute_difference_in_changes_between_members_as_percent_of_their_mean_size": 19.7}, "HSE06-D3(BJ) against r²SCAN+rVV10": {"on_each_member's_sign": {"agree": 24, "disagree": 0}, "on_each_pair's_order": {"agree": 267, "disagree": 1, "too_close_to_tell": 8}, "mean_difference": -0.184, "mean_absolute_difference_as_percent_of_the_mean_size": 10.7, "mean_absolute_difference_in_changes_between_members_as_percent_of_their_mean_size": 11.0}, "ωB97M-V against r²SCAN+rVV10": {"on_each_member's_sign": {"agree": 17, "disagree": 0}, "on_each_pair's_order": {"agree": 132, "disagree": 1, "too_close_to_tell": 3}, "mean_difference": -0.154, "mean_absolute_difference_as_percent_of_the_mean_size": 9.4, "mean_absolute_difference_in_changes_between_members_as_percent_of_their_mean_size": 11.5}, "RPBE against r²SCAN+rVV10": {"on_each_member's_sign": {"agree": 14, "disagree": 11}, "on_each_pair's_order": {"agree": 203, "disagree": 85, "too_close_to_tell": 12}, "mean_difference": 1.68, "mean_absolute_difference_as_percent_of_the_mean_size": 98.1, "mean_absolute_difference_in_changes_between_members_as_percent_of_their_mean_size": 80.3}}}]}